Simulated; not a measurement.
{"formula": "CrFe2B4", "space_group": "Immm", "property": "altermagnetism and spin splitting", "method": {"name": "r²SCAN", "program": "dft", "known_error": "Its classing of a given order agreed with a second analysis for all 137 antiferromagnets in our tests, so it is as sure as the calculated order and structure."}, "notes": ["In the calculated order, spins are opposed in all of the Fe–Fe pairs at 2.66 Å and in all of the Cr–Fe pairs at 2.73 Å. The real crystal's pattern can be another.", "The remaining notes are on the crystal's structure and ground state.", "r²SCAN puts the magnetic metals Cr, Fe and Co too low in energy beside many of their compounds, so one that has been made can seem unstable, most of all where that element is among its competing phases.", "r²SCAN can give a metal moments that are too large, or that the real one lacks, and can choose the wrong order."], "values": {"is_altermagnet": false, "largest_spin_moment_within_a_sphere_μB": 1.65}, "structure": {"cell": {"a": 2.989, "b": 2.954, "c": 12.474}, "sites": [["Cr", "2a", 0, 0, 0], ["Fe", "4j", 0.5, 0, 0.3157], ["B", "4i", 0, 0, 0.4317], ["B", "4j", 0.5, 0, 0.1463]], "relaxed_in": "r²SCAN", "starting_structure": "a calculated one, made by putting other elements into a structure from the Materials Project or the Crystallography Open Database and relaxing it with the learned potential PET-OMat"}, "ground_state": {"method": "r²SCAN", "program": "dft", "energy_above_hull_meV_per_atom": 10, "magnetic_order": "antiferromagnetic"}, "notes_on_the_results": {"notes": ["It isn't an altermagnet, since a translation takes one spin's atoms to the other's, which makes the two spins' bands the same at every k-point. None of the orders that were searched is one."]}}